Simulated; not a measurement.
{"fragment": "B2", "formula": "B2", "face": "C54-TiSi₂(111)", "about": "Part of a survey of atoms and small clusters of C, B, Si and P, some with N or O, which a precursor or co-reactant might leave in the thermal atomic layer deposition of TiSi2 on itself. The slab was cut from the crystal at rev-vdW-DF2's lattice (a = 4.805, b = 8.267, c = 8.541 Å), and is 6.9 Å thick, with its lowest 42% of atoms held and Si outermost. In rev-vdW-DF2 it had the lowest surface energy of 26 endings of 9 low-index faces that aren't polar, each in its smallest cell, at chemical potentials midway between those of the film's equilibria with its two neighbouring solids. In rev-vdW-DF2's tests of this slab with Cl, CO and an adatom, a finer k-mesh than the energies' moved an energy of adsorption by up to 0.01 eV (1.1%), a wider cell (where the site was the same) by 0.006 eV (0.5%), and more held layers by 0.04 eV (3.5%), where the percentages are of those energies' mean size. The film is taken to be this form of the crystal, though it may grow in another, or be amorphous.", "method": "Plane-wave PAW DFT. rev-vdW-DF2 made the structures and vibrations, from starts that learned potentials proposed, and r²SCAN+rVV10, optB88-vdW and RPBE are single points on those structures. optB88-vdW is close kin to rev-vdW-DF2, so their agreement shows little, and RPBE has no dispersion, so it binds large fragments too weakly. A star marks what is adsorbed. Each fragment is alone in its cell on a clean face, where a film that grows is crowded and rough. Energies are electronic, with no zero-point energy unless they say so. The slab is Ti24Si48, with its lowest 30 atoms held, in a cell of 1.36 nm² by 20 Å, with a dipole correction. Its k-mesh is 2×2 shifted for structures and 3×3 for energies, which are extrapolated from a Gaussian smearing of 0.2 eV. Each energy had a search for lower electronic states. rev-vdW-DF2's also tested for a magnet, and the other methods have spin only where it found one. Free molecules and solids were relaxed in rev-vdW-DF2 too, in cells and meshes of their own, and each method has one cutoff for them and the slab. Atoms count as bonded within 1.22 times the sum of their covalent radii plus 0.1 Å, and hollows of different stacking aren't told apart. Wavenumbers are with the slab held still, so by the reduced mass the stretch of a bond to one of its atoms is too low, by up to about half where that atom is much the lighter.", "search": "The learned potential PET-MAD relaxed 40 starts, which were made by docking it at random sites. It then tried 16 changes to the lowest. Another learned potential relaxed 48 more starts. DFT relaxed 5 of the proposed structures.", "known_errors": ["Against 9 binding energies of H, O and small molecules on Ru, Rh and Ir, derived from measurements, the mean absolute error was 0.33 eV (29% of the mean size) in rev-vdW-DF2, 0.49 (43%) in r²SCAN+rVV10, 0.33 (29%) in optB88-vdW and 0.29 (25%) in RPBE. In rev-vdW-DF2, all of them were too strong. RPBE's error is mostly that of NH₃ and two alkanes, which it binds too weakly or not at all. In rev-vdW-DF2, 7 differences between them of over 0.2 eV (0.61 on average) were 25% off, and 100% had the right sign. So rev-vdW-DF2 missed our pass mark (0.2 eV and 25%, with differences under 50% off and 85% right in sign). Trends between faces are barely tested. No measured case had a halogen, a precursor or a large ligand, or was on Mo or a compound.", "No measured case had B, Si, P, a bare cluster or a C–C scission, and the error in an energy of formation grows with each atom.", "A random 75 early fragments were searched again, about three times as hard and from another seed. In rev-vdW-DF2 that found a state over 0.1 eV lower (3% of a mean formation energy) in 6 of them, by at most 0.8 eV. The larger ones among them had had about 50 to 65 starts on PET-MAD, where later ones have 112."], "formation_energy_eV": {"reaction": "2 BH3(g) → B2* + 3 H2(g)", "rev-vdW-DF2": -1.71, "r²SCAN+rVV10": -1.53, "optB88-vdW": -1.45, "RPBE": -1.21, "range": "0.50 eV, 34% of their mean size (0.26 eV without RPBE)", "signs": "agree"}, "formation_energy_per_atom_eV": {"rev-vdW-DF2": -0.85, "r²SCAN+rVV10": -0.76, "optB88-vdW": -0.73, "RPBE": -0.61}, "in_rev-vdW-DF2": {"bonded": "B to 2 Si and 2 Ti (×2)", "bonds_to_the_slab_Å": {"B1–Si(s)": [2.11, 2.17], "B1–Ti(s)": [2.29, 2.31], "B2–Si(s)": [1.98, 2.01], "B2–Ti(s)": [2.36, 2.37]}, "own_bonds_Å": {"B1–B2": 1.67}, "bader_charge_e": -2.14, "bader_charges_e": {"B1": -0.84, "B2": -1.3}, "work_function_eV": {"clean": 4.68, "with_it": 4.76}, "d_band_centre_of_the_bonded_atoms_when_clean_eV": 1.1, "largest_move_of_a_slab_atom_Å": 0.51, "wavenumbers_cm-1": "341 360 439 494 680 858", "poses_and_their_eV_above_it_on_the_structures_mesh": [["B to 2 Si and 2 Ti (×2)", 0.0], ["B to 2 Si and 2 Ti (×2)", 0.21], ["B to 2 Si and 2 Ti (×2)", 0.27], ["B to 2 Si and 3 Ti; B to 2 Si and 2 Ti", 0.44]], "structure_Å": "B1 0.00 0.00 0.12; B2 -1.67 0.00 0.21; Ti(s) -0.88 0.60 -1.94; Ti(s) 2.01 -0.15 -0.97; Si(s) 0.74 2.01 -0.20; Si(s) 0.58 -2.03 0.07; Ti(s) -3.73 -0.15 -0.92; Si(s) -1.92 -1.82 -0.54; Si(s) -2.38 1.87 0.19"}, "run_times": ["a search for a fragment's poses with the learned potential PET-MAD (74 atoms): 122 s on 16 vCPUs (Intel Xeon).", "relaxations with a learned potential, and not DFT (74 atoms): 17 s on one shared H100.", "rev-vdW-DF2 relaxation of a slab, 6 runs (72 to 74 atoms): 25 to 164 s each on 16 vCPUs (AMD EPYC, Intel Xeon).", "rev-vdW-DF2 single point on a slab, with a search for lower electronic states, 3 runs (72 to 74 atoms): 29 to 251 s each on 16 vCPUs (AMD EPYC).", "r²SCAN+rVV10 single point on a slab, with a search for lower electronic states, 2 runs (72 to 74 atoms): 90 to 109 s each on 16 vCPUs (AMD EPYC).", "optB88-vdW single point on a slab, with a search for lower electronic states, 2 runs (72 to 74 atoms): 30 to 33 s each on 16 vCPUs (AMD EPYC).", "RPBE single point on a slab, with a search for lower electronic states, 2 runs (72 to 74 atoms): 27 to 67 s each on 16 vCPUs (AMD EPYC, Intel Xeon).", "rev-vdW-DF2 force constants of an adsorbate by finite differences in the DFT code (74 atoms): 97 s on 16 vCPUs (AMD EPYC)."]}